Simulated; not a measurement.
{"material": "ZrIr₃ on InAlP₂(110)", "family": "metallic compounds on III–V and II–VI semiconductors", "design": {"semiconductor": "InAlP2", "face": "(110)", "contact": "ZrIr3"}, "name": "ZrIr₃ on InAlP₂(110)", "semiconductor": "InAlP2", "semiconductor_face": "(110)", "contact": "ZrIr3", "contact_structure": "relaxed from COD 1523584", "contact_space_group": "Pm-3m", "spin": "none, so any magnetic order is left out", "terminating_element": null, "segregated_element": null, "method": "Periodic cells of alternating semiconductor and contact, each with two interfaces and its own orientation of the contact, which takes the strain. The learned potential PET-MAD chose each cell's endings and arrangement. Our DFT code then relaxed all but the semiconductor's middle in r²SCAN (PAW, 480 eV). A barrier joins r²SCAN's Fermi level to the bulk's HSE06 band edges through the electrostatic potential in that middle, with spin–orbit coupling in the valence edge. It and the interface energy are means of the cell's two interfaces. The interface energy is against the bulk semiconductor and the strained contact, whose strain energy is the learned potential's, at the chemical potentials given, which are in the middle of any range that is left free, and against the pure element for any added atoms. That with no reservoir has each cell at the potentials that favour it least, of those that the two crystals allow with the difference between the two mixed elements held as given. A relaxation has settled once its forces are under 0.12 eV/Å and the next step promises under 0.03 eV, or once they are under 0.35 eV/Å and two steps have gained under 0.03 eV.", "check_against_measurements": {"summary": "This method failed its comparison with measurements on such contacts. Against 47 published barriers of cleanly laid contacts on III–V crystals, nearly all pure metals and two on an antimony-covered face, it was 0.30 eV off (root mean square), and 0.19 eV too low on average. The difference between two contacts on one crystal was 0.22 eV off, which is worse than the 0.17 eV of predicting none, though the difference between two semiconductors under one metal did beat that. These compounds, the ordered alloys and interface energies are unchecked. So these values are this method's, and aren't known to be a real contact's.", "properties": {}}, "notes": ["every interface is clean and at 0 K; the search lets the outer 3 to 4 Å of each crystal mix, which for a reactive metal can take up most or all of the contact, as that may be only 11 Å thick", "the search is short and can miss the lowest arrangement, and the barriers have no image lowering or band bending", "the k-mesh is shifted to leave out the zone's centre, so states at a band's very edge aren't sampled; a negative barrier means that the Fermi level lies in the band, and its size is rough", "VASP supplied the band edges' small steps from the k-mesh to the true extrema, and the spin–orbit shift", "the two mixed elements' chemical potentials differ as the energies of formation of InP and AlP do, or as nearly as the contact allows", "InAlP₂ is an ordered crystal, which stands for the alloy with equal parts"], "caution": "Some of these results are doubtful; see the notes after them.", "electron_barrier_eV": 0.88, "hole_barrier_eV": 1.35, "hse06_band_gap_eV": 2.23, "interface_energy_J_per_m2": -0.02, "interface_energy_with_no_reservoir_J_per_m2": 0.52, "values_are": "means over the cells", "cells_without_a_result": 0, "barrier_standard_error_eV": 0.24, "barrier_standard_error_is": "from the difference between a cell's two interfaces", "chemical_potentials_against_the_elements_eV": {"In": -0.36, "Al": -1.1, "P": -0.36, "Zr": -1.61, "Ir": -0.54}, "cells": [{"contact_face": "(110)", "contact_strains_percent": [1.8, 1.4], "area_angstrom2": 45.7, "formula": "Al12In10Ir27P26Zr10", "electron_barrier_eV": 0.88, "hole_barrier_eV": 1.35, "interface_energy_J_per_m2": -0.02, "rough_electron_barriers_at_the_semiconductors_upper_and_lower_faces_from_the_field_in_its_middle_eV": [1.12, 0.64], "k_mesh": [4, 4, 1], "largest_force_eV_per_angstrom": 0.092, "relaxation_settled": true, "thickest_mixed_layer_angstrom": 0.5, "contact_atoms": 37, "contact_atoms_over_3.6_angstrom_from_the_semiconductors": 20, "structure_from_the_learned_potential": {"lattice_angstrom": [[4.012, 5.692, 0.0], [-4.012, 5.692, 0.0], [-0.022, 0.718, 36.399]], "species": ["Zr", "Zr", "Ir", "Ir", "Ir", "Ir", "Ir", "Ir", "Zr", "Zr", "Ir", "Ir", "P", "P", "P", "P", "Al", "Al", "In", "In", "P", "P", "Al", "P", "Al", "P", "In", "In", "P", "P", "Al", "P", "Al", "P", "In", "In", "P", "P", "Al", "P", "Al", "P", "In", "In", "P", "P", "Al", "P", "Al", "P", "P", "P", "In", "In", "Al", "Al", "P", "P", "Ir", "P", "P", "Ir", "Ir", "Zr", "Zr", "Ir", "Ir", "Ir", "Ir", "Ir", "Ir", "Zr", "Zr", "Ir", "Ir", "Ir", "Ir", "Zr", "Zr", "Ir", "Ir", "Ir", "Ir", "Ir", "Ir"], "cartesian_positions_angstrom": [[-1.993, 8.422, -15.244], [2.017, 8.422, -15.244], [2.021, 5.584, -15.229], [-1.991, 5.584, -15.229], [0.014, 9.914, -13.845], [0.014, 4.222, -13.844], [0.012, 1.35, -13.814], [0.012, 7.043, -13.819], [-1.991, 5.666, -12.559], [2.02, 5.666, -12.559], [2.015, 8.474, -12.232], [-1.997, 8.474, -12.232], [0.01, 3.808, -11.561], [0.009, 9.5, -11.561], [-1.998, 7.06, -10.231], [2.014, 7.06, -10.231], [0.009, 5.68, -9.982], [0.009, 11.372, -9.982], [-2.001, 8.511, -8.06], [2.011, 8.511, -8.06], [0.006, 4.389, -8.0], [0.006, 10.081, -8.0], [-4.012, 5.692, -6.018], [-2.006, 6.986, -6.018], [0.0, 5.692, -6.018], [2.006, 6.986, -6.018], [2.006, 2.846, -4.012], [-2.006, 2.846, -4.012], [0.0, 10.09, -4.012], [0.0, 4.398, -4.012], [-4.012, 5.692, -2.006], [-2.006, 6.986, -2.006], [0.0, 5.692, -2.006], [2.006, 6.986, -2.006], [2.006, 2.846, 0.0], [-2.006, 2.846, 0.0], [0.0, 10.09, 0.0], [0.0, 4.398, 0.0], [-4.012, 5.692, 2.006], [-2.006, 6.986, 2.006], [0.0, 5.692, 2.006], [2.006, 6.986, 2.006], [2.006, 2.846, 4.012], [-2.006, 2.846, 4.012], [0.0, 10.09, 4.012], [0.0, 4.398, 4.012], [-4.012, 5.692, 6.018], [-2.006, 6.986, 6.018], [0.0, 5.692, 6.018], [2.006, 6.986, 6.018], [-0.002, 9.977, 7.94], [-0.004, 4.461, 8.062], [-2.05, 8.523, 8.051], [2.043, 8.52, 8.053], [-0.006, 11.141, 9.977], [-0.008, 5.833, 10.045], [-2.174, 6.949, 10.066], [2.159, 6.946, 10.068], [-0.005, 2.085, 11.475], [-0.007, 4.354, 11.92], [-0.008, 9.758, 11.968], [1.984, 3.482, 12.857], [-2.0, 3.483, 12.858], [2.005, 6.374, 12.852], [-2.018, 6.375, 12.853], [-0.007, 10.625, 14.2], [-0.006, 7.72, 14.205], [-0.007, 4.956, 14.232], [-0.006, 1.996, 14.234], [2.0, 6.298, 15.591], [-2.013, 6.298, 15.591], [1.992, 3.456, 15.645], [-2.01, 3.456, 15.646], [-0.008, 10.568, 16.998], [-0.008, 4.879, 16.998], [-0.008, 7.723, 16.999], [-0.007, 2.035, 17.002], [-2.018, 6.307, 18.379], [1.997, 6.307, 18.378], [2.0, 3.464, 18.392], [-2.011, 3.464, 18.393], [-0.009, 7.723, 19.78], [-0.009, 2.034, 19.791], [-0.008, 4.872, 19.771], [-0.008, 10.566, 19.77]]}, "structure_relaxed_in_r2scan": {"lattice_angstrom": [[4.012, 5.692, 0.0], [-4.012, 5.692, 0.0], [-0.017, 0.745, 36.357]], "species": ["Zr", "Zr", "Ir", "Ir", "Ir", "Ir", "Ir", "Ir", "Zr", "Zr", "Ir", "Ir", "P", "P", "P", "P", "Al", "Al", "In", "In", "P", "P", "Al", "P", "Al", "P", "In", "In", "P", "P", "Al", "P", "Al", "P", "In", "In", "P", "P", "Al", "P", "Al", "P", "In", "In", "P", "P", "Al", "P", "Al", "P", "P", "P", "In", "In", "Al", "Al", "P", "P", "Ir", "P", "P", "Ir", "Ir", "Zr", "Zr", "Ir", "Ir", "Ir", "Ir", "Ir", "Ir", "Zr", "Zr", "Ir", "Ir", "Ir", "Ir", "Zr", "Zr", "Ir", "Ir", "Ir", "Ir", "Ir", "Ir"], "cartesian_positions_angstrom": [[-1.996, 8.399, -15.223], [2.015, 8.399, -15.223], [2.016, 5.566, -15.202], [-1.996, 5.566, -15.202], [0.01, 9.896, -13.808], [0.01, 4.207, -13.809], [0.01, 1.335, -13.787], [0.01, 7.028, -13.792], [-1.996, 5.639, -12.534], [2.016, 5.639, -12.534], [2.014, 8.438, -12.233], [-1.996, 8.438, -12.233], [0.009, 3.808, -11.56], [0.009, 9.502, -11.559], [-1.998, 7.068, -10.214], [2.013, 7.068, -10.214], [0.008, 5.694, -9.981], [0.008, 11.387, -9.98], [-2.002, 8.517, -8.069], [2.01, 8.517, -8.068], [0.004, 4.396, -7.997], [0.004, 10.088, -7.997], [-4.012, 5.692, -6.018], [-2.006, 6.986, -6.018], [0.0, 5.692, -6.018], [2.006, 6.986, -6.018], [2.006, 2.846, -4.012], [-2.006, 2.846, -4.012], [0.0, 10.09, -4.012], [0.0, 4.398, -4.012], [-4.012, 5.692, -2.006], [-2.006, 6.986, -2.006], [0.0, 5.692, -2.006], [2.006, 6.986, -2.006], [2.006, 2.846, 0.0], [-2.006, 2.846, 0.0], [0.0, 10.09, 0.0], [0.0, 4.398, 0.0], [-4.012, 5.692, 2.006], [-2.006, 6.986, 2.006], [0.0, 5.692, 2.006], [2.006, 6.986, 2.006], [2.006, 2.846, 4.012], [-2.006, 2.846, 4.012], [0.0, 10.09, 4.012], [0.0, 4.398, 4.012], [-4.012, 5.692, 6.018], [-2.006, 6.986, 6.018], [0.0, 5.692, 6.018], [2.006, 6.986, 6.018], [-0.003, 9.96, 7.929], [-0.003, 4.466, 8.055], [-2.061, 8.52, 8.056], [2.056, 8.519, 8.056], [-0.005, 11.162, 9.941], [-0.005, 5.821, 10.051], [-2.172, 6.941, 10.057], [2.161, 6.94, 10.057], [-0.007, 2.118, 11.483], [-0.007, 4.378, 11.948], [-0.007, 9.82, 11.998], [1.983, 3.472, 12.872], [-1.997, 3.472, 12.872], [2.007, 6.384, 12.851], [-2.021, 6.384, 12.851], [-0.007, 10.641, 14.209], [-0.007, 7.765, 14.192], [-0.007, 4.975, 14.217], [-0.007, 2.022, 14.215], [1.996, 6.311, 15.579], [-2.01, 6.311, 15.579], [1.992, 3.473, 15.646], [-2.006, 3.474, 15.647], [-0.007, 10.585, 16.99], [-0.007, 4.884, 16.991], [-0.007, 7.735, 16.982], [-0.007, 2.043, 16.996], [-2.013, 6.311, 18.365], [2.0, 6.311, 18.365], [2.002, 3.468, 18.405], [-2.016, 3.468, 18.405], [-0.007, 7.718, 19.76], [-0.008, 2.025, 19.77], [-0.007, 4.87, 19.744], [-0.007, 10.563, 19.745]]}}], "notes_on_the_results": {"notes": ["in cell 1 the two interfaces together are rich in the semiconductor's anions, as the search could choose among a face's endings and add atoms; a real contact with fewer to draw on could have another barrier", "a negative interface energy may mean that the two crystals gain by reacting, or may come from where a free chemical potential was put in its range. The barrier is that of the arrangements found, and another search could give a different one", "the search could add or remove atoms at the chemical potentials given, as if from a reservoir, and the interface energy includes what that gained; had the two crystals been their only source, with pure elements left over or the alloy's proportions shifted, the same cells would give 0.52 J/m², or less if those elements reacted in turn"]}, "run_times": ["structure search with the learned potential PET-MAD, 4 runs (85 to 208 atoms): 618 to 1,038 s each on 16 vCPUs (AMD EPYC, Intel Xeon).", "r²SCAN relaxation in our DFT code (85 atoms): 47 s on 16 vCPUs (AMD EPYC).", "r²SCAN single point in our DFT code (85 atoms): 149 s on 16 vCPUs (AMD EPYC)."]}